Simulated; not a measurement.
{"formula": "HfNbC2", "space_group": "R-3m", "property": "surface energy and work function", "of": {"face": "(1 0 -1 1)", "terminations": ["Hf, with C at 0.68 Å beneath it as cut", "C, with Nb at 0.69 Å beneath it as cut"]}, "method": {"name": "r²SCAN on a slab", "program": "dft", "known_error": "In our r²SCAN tests, work functions were 0.2 eV too low on average and up to 0.7 (37 faces of 16 crystals), and five elements' mean surface energies within 21% of measurement; compounds' are untested."}, "notes": ["The surface stress is rough: in our test on one face of a metal, it went from 0.8 to 1.9 N/m with the mesh and the thickness.", "The slab's two sides differ, so its energy and stress are their means, and any pair of numbers is in the order of the terminations.", "The slab is bare and stoichiometric. A learned potential (PET-OMat) chose its cut and starting positions, from which r²SCAN relaxed it, with its middle held. A reconstruction may have been missed, and no other thickness was tried.", "The values leave out spin–orbit coupling."], "values": {"mean_surface_energy_J_per_m2": 3.34, "work_function_eV": [3.24, 5.38], "mean_tensile_surface_stress_averaged_over_directions_N_per_m": 0.7, "outer_atoms_move_out_from_slab_middle_A": [{"Hf": -0.12}, {"C": -0.21}]}, "structure": {"cell": {"a": 3.218, "c": 15.81}, "sites": [["Hf", "3a", 0, 0, 0], ["Nb", "3b", 0, 0, 0.5], ["C", "6c", 0, 0, 0.2477]], "relaxed_in": "r²SCAN", "starting_structure": "a calculated one from the Materials Project", "slab": {"atoms": 24, "thickness_A": 16.5, "surface_cell": {"a": 3.22, "b": 5.59, "gamma": 106.7}}}, "ground_state": {"method": "r²SCAN", "program": "dft", "energy_above_hull_meV_per_atom": 0, "magnetic_order": "none"}, "notes_on_the_results": {"notes": ["The cut breaks 17.4 Hf–C (2.30 Å), 17.4 Hf–Nb (3.22 Å), 11.6 Hf–Hf (3.22 Å), 11.6 Nb–C (2.26 Å) and 11.6 Nb–Nb (3.22 Å) bonds per nm², for the two new faces together.", "Another cut of this face gives 3.0 J/m².", "Another cut of this face gives 3.06 J/m²."]}, "run_times": {"this_property": ["The learned potential PET-OMat, first guess at the structure, which DFT may not use (4 atoms): 9 s on 4 vCPUs (Intel Xeon).", "The learned potential PET-OMat, screening and relaxations of candidate slabs, 3 runs (at most 112 atoms): from 29 s (1 face) to 81 s (13 faces) on 16 vCPUs, summing to 2.3 min.", "r²SCAN relaxation in a fixed cell (28 atoms, 72 k-points, cell with vacuum, 6 steps): 54 s on 4 vCPUs (AMD EPYC 9R05).", "r²SCAN single point, 2 runs: 52 s (4 atoms, 4,437 k-points) and 84 s (28 atoms, 153 k-points, cell with vacuum) on 4 vCPUs (Intel Xeon 6975P-C).", "r²SCAN relaxation in a fixed cell, 5 runs (cell with vacuum): from 26 s (24 atoms, 84 k-points, 4 steps) to 93 s (48 atoms, 42 k-points, 6 steps) on 16 vCPUs (AMD EPYC), summing to 4.6 min.", "r²SCAN single point, 7 runs: from 25 s (8 atoms, 2,160 k-points) to 94 s (48 atoms, 90 k-points, cell with vacuum) on 16 vCPUs (AMD EPYC), summing to 6.0 min.", "r²SCAN single point (4 atoms, 4,080 k-points): 65 s on 4 vCPUs (AMD EPYC).", "Together these used 3.7 vCPU-hours.", "These runs were for 6 cuts of its faces together."]}}